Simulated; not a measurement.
{"formula": "MgRh2Cu", "space_group": "C2/m", "property": "Bader charges", "method": {"name": "r²SCAN, with Bader's analysis of the density", "program": "our DFT code", "known_error": "In our tests on over 100 crystals, our DFT code's and VASP's mean charges of an element differed by 0.01 e in the median, and by about 0.3 e at most, in perchlorates, where our DFT code's match a calculation with all the electrons."}, "notes": ["A Bader charge is not an oxidation state: in a salt it's usually smaller, and in an alloy it also counts how the atoms share the space.", "Our own script averages the atoms' charges, and gives any maximum of the density on a bond between two like atoms of a non-metal or metalloid to those atoms.", "Electrons between the atoms, as in an electride, count as an atom's unless the density has a maximum there."], "values": {"mean_charges_e": {"Mg": 1.58, "Rh": -0.72, "Cu": -0.15}, "mean_basin_volumes_Å3": {"Mg": 5.2, "Rh": 18.3, "Cu": 13.6}}, "structure": {"cell": {"a": 8.671, "b": 2.756, "c": 4.723, "beta": 100.93}, "sites": [["Mg", "2a", 0, 0, 0], ["Rh", "4i", 0.2458, 0, 0.7379], ["Cu", "2d", 0, 0.5, 0.5]], "relaxed_in": "r²SCAN", "starting_structure": "a calculated one from the Alexandria database"}, "ground_state": {"method": "r²SCAN", "program": "our DFT code", "energy_above_hull_meV_per_atom": 91, "magnetic_order": "none"}, "run_times": {"this_property": ["Our DFT code, r²SCAN single point with Bader charges (4 atoms, 3,960 k-points): 18 s on 16 vCPUs (AMD EPYC)."]}}